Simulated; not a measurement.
{"formula": "CsK3Zn2Sn2", "space_group": "Pm", "property": "band gap", "method": {"name": "HSE06, without phonons or spin–orbit coupling, but for the values that name the coupling", "program": "dft", "known_error": "In our tests on 27 semiconductors to which it gave under 1 eV, HSE06 missed the measured gap by 0.2 eV on average."}, "notes": ["HSE06's band edges were sought on its k-mesh, at points where the ground state's bands lie at or near their edges, and where its own levels pointed to a narrower gap. So a place that symmetry doesn't fix is usually taken from those bands, and is only rough.", "The change that spin–orbit coupling makes to the gap is from HSE06 made self-consistent with it.", "Coordinates of k are in the reciprocal axes of the conventional cell."], "structure": {"cell": {"a": 6.631, "b": 6.468, "c": 7.378, "beta": 107.6}, "sites": [["Cs", "1a", 0, 0, 0], ["K", "1a", 0.3463, 0, 0.6751], ["K", "1b", 0.0871, 0.5, 0.345], ["K", "1b", 0.7411, 0.5, 0.6715], ["Zn", "2c", 0.5523, 0.2518, 0.177], ["Sn", "1a", 0.7634, 0, 0.4371], ["Sn", "1b", 0.327, 0.5, 0.9213]], "relaxed_in": "r²SCAN", "starting_structure": "a calculated one from the Open Quantum Materials Database"}, "values": {"band_gap_eV": 0.67, "gap_type": "indirect", "valence_top_at": "near k = (0.27, 0, −0.53)", "conduction_bottom_at": "Γ", "least_direct_gap_eV": 0.83, "least_direct_gap_at": "Γ", "band_gap_with_spin_orbit_eV": 0.68, "least_direct_gap_with_spin_orbit_eV": 0.84}, "ground_state": {"method": "r²SCAN", "program": "dft", "energy_above_hull_meV_per_atom": 13, "band_gap_eV": 0.52, "band_gap_with_spin_orbit_eV": 0.52, "magnetic_order": "none"}, "run_times": {"this_property": ["HSE06 single point with band energies, 2 runs (8 atoms): 11 s (18 k-points, bands at 1 k-point) and 41 s (64 k-points, bands at 2 k-points) on 16 vCPUs (Intel Xeon).", "HSE06+SOC single point with band energies (8 atoms, 18 k-points, bands at 1 k-point): 81 s on 16 vCPUs (Intel Xeon).", "Together these used 35 vCPU-minutes."]}}